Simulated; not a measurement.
{"formula": "V2O5", "space_group": "Cc", "property": "dielectric response", "method": {"name": "r²SCAN perturbation theory, at 0 K", "program": "dft", "known_error": "In our tests against measurements, in r²SCAN, electronic permittivities over 5, in transition metals' compounds, were typically 16% too high (12 crystals), and static ones from 20 to 40 were 16% off (20, mostly measured at room temperature)."}, "notes": ["The indices and the reflectance, at normal incidence, hold well below the gap and above the vibrations, and the polarisability is by Clausius and Mossotti's relation. A single permittivity is a mean over directions, and the single index and the reflectance follow from the mean electronic permittivity. The principal indices are listed lowest first, and the birefringence is their spread.", "Tensors have x along a and y in the plane of a and b, and a Born tensor is that of the atom at its site's listed position, with a row for each direction of the field. An element's sites are numbered in the structure's order.", "The listed frequencies are harmonic, at Γ and transverse, with each degenerate set given once. Stability away from Γ wasn't calculated.", "The static permittivity is for a cell that keeps its shape, so it leaves out any part from a piezoelectric strain.", "The remaining notes are on the crystal's structure and ground state.", "The gap in r²SCAN is typically 20 to 30% too narrow, by our tests."], "caution": "Some of these results are doubtful; see the notes after them.", "values": {"static_permittivity": 25.0, "electronic_permittivity": 5.2, "ionic_permittivity": 19.8, "refractive_index": 2.28, "principal_refractive_indices": [2.071, 2.241, 2.507], "birefringence": 0.436, "reflectance_below_the_gap": 0.152, "electronic_polarisability_Å3_per_formula_unit": 13.1, "static_permittivity_tensor": [[28.7, 0, -7.9], [0, 25.6, 0], [-7.9, 0, 20.7]], "electronic_permittivity_tensor": [[5.71, 0, -0.9], [0, 5.02, 0], [-0.9, 0, 4.86]], "born_charges_e": [{"site": "V1", "mean": 5.45, "tensor": [[5.73, -0.07, -0.63], [-0.04, 5.37, -0.17], [-0.9, -0.1, 5.24]]}, {"site": "V2", "mean": 6.33, "tensor": [[7.28, 1.3, -1.86], [3.22, 5.96, -0.61], [-1.45, 2.68, 5.76]]}, {"site": "O1", "mean": -2.89, "tensor": [[-4.1, -1.74, 2.69], [-2.22, -1.89, 1.41], [2.34, 0.74, -2.67]]}, {"site": "O2", "mean": -2.5, "tensor": [[-1.36, 1.48, -0.59], [1.23, -4.06, 1.51], [-0.6, 2.25, -2.07]]}, {"site": "O3", "mean": -2.41, "tensor": [[-1.55, 1.32, -0.98], [1.45, -3.06, 1.84], [-1.0, 2.17, -2.61]]}, {"site": "O4", "mean": -2.82, "tensor": [[-4.97, -1.29, 2.02], [-2.41, -1.61, 1.02], [2.33, 0.51, -1.89]]}, {"site": "O5", "mean": -1.17, "tensor": [[-1.03, -0.15, -0.65], [-0.12, -0.72, -0.4], [-0.72, -0.12, -1.75]]}], "infrared_active_frequencies_cm-1": [77, 98, 116, 117, 138, 144, 173, 191, 194, 228, 231, 257, 259, 271, 273, 300, 329, 334, 338, 353, 370, 377, 406, 408, 416, 423, 451, 477, 496, 676, 688, 729, 730, 753, 913, 951, 961, 1019, 1080], "permittivity_that_each_adds": [0.23, 0.26, 1.11, 0.3, 0.01, 0.02, 1.58, 0.05, 1.23, 0.23, 3.26, 0.63, 0.09, 2.02, 0.12, 0.12, 1.86, 0.85, 0.0, 0.21, 0.01, 0.06, 1.88, 0.68, 0.36, 0.08, 0.07, 0.18, 0.03, 0.11, 0.15, 0.78, 0.58, 0.53, 0.02, 0.01, 0.03, 0.06, 0.0], "other_optical_frequencies_cm-1": [], "highest_polar_longitudinal_frequency_cm-1": 1082}, "measured": ["Measured on V2O5 (Pmmn): electronic permittivity 4.", "Measured on V2O5 (layered V2O5 (PDF 41-1426), Pmmn): highest zone-centre phonon 996 cm⁻¹ (powder, operando Raman spectroscopy).", "Measured on V2O5 (Pmmn): highest zone-centre phonon 992 cm⁻¹ (Raman spectroscopy).", "Measured on V2O5 (Pmmn): refractive index 2.42.", "Measured on V2O5 (Pmmn): static permittivity 13.84.", "Measured on V2O5 (Pmmn): static permittivity 14."], "structure": {"cell": {"a": 7.603, "b": 7.31, "c": 7.568, "beta": 116.41}, "sites": [["V", "4a", 0, 0.1266, 0], ["V", "4a", 0.2024, 0.2708, 0.7061], ["O", "4a", 0.1191, 0.2632, 0.9038], ["O", "4a", 0.1623, -0.0197, 0.1732], ["O", "4a", 0.3306, 0.5039, 0.3222], ["O", "4a", 0.3906, 0.245, 0.6119], ["O", "4a", 0.5167, 0.1575, 0.0203]], "relaxed_in": "r²SCAN", "starting_structure": "a calculated one from the Open Quantum Materials Database"}, "ground_state": {"method": "r²SCAN", "program": "dft", "energy_above_hull_meV_per_atom": 15, "magnetic_order": "none"}, "notes_on_the_results": {"notes": ["The k-mesh may be coarse for the vibrations. It wasn't refined further, since a small error in their forces would change the static permittivity by under 4%.", "Of the 19.8 that the ions add to the mean permittivity, 3.26 comes from the vibration at 231 cm⁻¹ (kinetic energy 51% O and 49% V), 2.02 from that at 271 cm⁻¹ (59% O and 41% V) and 1.88 from that at 406 cm⁻¹ (69% O and 31% V). The lowest vibration that adds 0.1 or more is at 77 cm⁻¹ (79% O and 21% V), and adds 0.23. The polar vibrations' mean frequency, weighted by what each adds and taken over inverse squares, is 218 cm⁻¹.", "The lowest optical vibration's kinetic energy is 79% O and 21% V, and the highest one's 76% O and 24% V.", "The remaining notes are on the crystal's structure and ground state.", "The crystal lies 15 meV per atom above another structure of this formula, one from our own calculations in space group P4/n."]}, "run_times": {"this_property": ["r²SCAN DFPT Γ-point phonons, permittivity and Born charges with their ground state (14 atoms, 100 k-points, further k-points of its own for the field's response): 50 s on 16 vCPUs (AMD EPYC)."]}}